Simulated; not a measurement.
{"formula": "C2H4N5NaO6", "space_group": "C2/c", "property": "orbital make-up of the electronic states", "method": {"name": "r²SCAN+rVV10, with Löwdin's projections of the states", "program": "our DFT code", "known_error": "In our tests on 61 crystals, our DFT code and VASP agreed within 0.05 eV on a centre and 1 point on a share nine times in ten, but another choice of orbitals often changes a share by 10 to 60% of itself, and typically moves a centre by 0.1 eV, or by 0.3 for an early metal's d and 0.7 for a metal's p."}, "notes": ["Our DFT code projects the states on free atoms' orbitals, made orthogonal by Löwdin's method, and our own script averages over energy, so counts and shares are approximate.", "A shell's centre is the mean energy of the middle 80% of its filled states, over all its element's atoms, and its marks are the means around their 10% and 90% points. Its count includes its share of the bonds, so a formally empty shell has one too.", "Energies are from the valence-band top, and states are counted down to −12 eV. A shell may have gaps between its marks, so its centre is a mean and needn't be a level. Weight in a distant band can pull a mark far out, and the centre too.", "The shares of the highest filled and the lowest empty state are means over any states that are degenerate with them. Those within 0.3 eV can differ, since a flatter band nearby can outweigh that state.", "The rest of the states lies in shells that aren't named, such as most elements' outer s, or in no orbital, as between the atoms. Most metals' empty p shells aren't projected on, so their neighbours' counts and shares take in part of that weight.", "The remaining notes are on the crystal's structure and ground state.", "The gap in r²SCAN+rVV10 is typically 20 to 30% too narrow, by our tests."], "caution": "Some of these results are doubtful; see the notes after them.", "values": {"filled_shells": {"C 2p": {"electrons_per_atom": 2.1, "centre_eV": -4.62, "lower_mark_eV": -10.7, "upper_mark_eV": -0.2}, "O 2p": {"electrons_per_atom": 4.6, "centre_eV": -2.47, "lower_mark_eV": -7.0, "upper_mark_eV": -0.2}, "N 2p": {"electrons_per_atom": 2.9, "centre_eV": -4.27, "lower_mark_eV": -8.4, "upper_mark_eV": -0.2}, "H 1s": {"electrons_per_atom": 0.4, "centre_eV": -5.61, "lower_mark_eV": -6.9, "upper_mark_eV": -2.7}}, "shares_within_0.3_eV_of_the_valence_band_top_percent": {"O 2p": 54, "N 2p": 27, "C 2p": 14, "the rest": 5}, "shares_within_0.3_eV_of_the_conduction_band_bottom_percent": {"O 2p": 51, "N 2p": 42, "C 2p": 4, "the rest": 3}, "shares_of_the_highest_filled_state_percent": {"O 2p": 66, "N 2p": 22, "C 2p": 8, "the rest": 4}, "shares_of_the_lowest_empty_state_percent": {"O 2p": 51, "N 2p": 41, "C 2p": 4, "the rest": 3}}, "structure": {"cell": {"a": 15.285, "b": 8.682, "c": 6.491, "beta": 116.61}, "sites": [["Na", "4e", 0, 0.0687, 0.25], ["C", "8f", 0.0689, 0.4404, 0.2663], ["O", "8f", 0.0928, 0.1075, 0.6634], ["O", "8f", 0.1719, 0.2495, 0.2708], ["O", "8f", 0.2206, 0.4877, 0.2959], ["N", "4e", 0, 0.3417, 0.25], ["N", "8f", 0.0458, 0.4103, 0.7609], ["N", "8f", 0.1606, 0.388, 0.2799], ["H", "8f", 0.0907, 0.2139, 0.7106], ["H", "8f", 0.1607, 0.0865, 0.7012]], "relaxed_in": "r²SCAN+rVV10", "starting_structure": "a calculated one from the Materials Cloud three-dimensional crystals database, as copied in the data set Massive Atomic Diversity"}, "ground_state": {"method": "r²SCAN+rVV10", "program": "our DFT code", "energy_above_hull_meV_per_atom": 491, "magnetic_order": "none"}, "notes_on_the_results": {"notes": ["What a shell has below the lowest energy that is counted, as in the 2s bands of N, O and F, is left out, so its count can be short. That limit may run through a band here, so the marks and centres of C 2p may depend on it."]}, "run_times": {"this_property": ["Our DFT code, r²SCAN+rVV10 single point with density of states (36 atoms, 80 k-points, 640-point k-mesh for the density of states): 72 s on 16 vCPUs (Intel Xeon)."]}}